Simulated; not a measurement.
{"formula": "K4Np3VTe8", "space_group": "R-3m", "property": "electric field gradients and quadrupole couplings", "method": {"name": "r²SCAN+rVV10", "program": "dft", "known_error": "In our tests on 74 crystals, none a known magnet or with a U, 83 quadrupole couplings lay typically 10% from the measured ones, but small ones can be far off, and in four salts with nearly degenerate d orbitals Fe's Mössbauer splittings were mostly 1.6 to 3 times too large."}, "notes": ["The gradients are for atoms at rest. Vzz is the tensor's principal value of largest size. A coupling is the size of eQVzz/h, for the isotope's tabulated quadrupole moment Q (Stone, IAEA, INDC(NDS)-0833, 2021). A site's number counts its element's sites in the structure's order.", "Spin–orbit coupling is left out, which can move the gradients at and beside Np and Te. In our tests it moved some heavy elements' by next to nothing, and Bi's in Bi₂Se₃ by over half.", "The gradients are those of the magnetic state, whose order, uneven filling of the orbitals or slight distortion can give a site a gradient or an asymmetry that the structure's symmetry forbids. Where it makes a site's atoms differ, the largest is given. An NQR line leaves out the hyperfine field of that order, which would split it.", "The remaining notes are on the crystal's structure and ground state.", "A partly filled 5f shell has several states in r²SCAN, and a calculation can end in one that is up to 0.1 eV per atom above the lowest, with another gap and another ranking of the magnetic orders. In our tests, r²SCAN's volumes for metals with moments on uranium, plutonium or americium ran from 6% too small to 15% too large.", "The ground state's moments on neptunium are the spins alone, without the orbital moments that spin–orbit coupling brings. The real moments on neptunium, and their order, may be quite different, and in many such metals they vanish.", "r²SCAN+rVV10 can give a metal moments that are too large, or that the real one lacks, and can choose the wrong order."], "caution": "Some of these results are doubtful; see the notes after them.", "values": {"sites": {"K1": {"Vzz_1e21_V_per_m2": -0.8, "asymmetry": 0.0, "isotope": "39K", "quadrupole_coupling_size_MHz": 1.17, "highest_NQR_line_MHz": 0.587}, "K2": {"Vzz_1e21_V_per_m2": -1.08, "asymmetry": 0.03, "isotope": "39K", "quadrupole_coupling_size_MHz": 1.58, "highest_NQR_line_MHz": 0.79}, "Np": {"Vzz_1e21_V_per_m2": null}, "V": {"Vzz_1e21_V_per_m2": -1.15, "asymmetry": 0.0, "Vzz_axis": "along c", "isotope": "51V", "quadrupole_coupling_size_MHz": 1.44, "highest_NQR_line_MHz": 0.309}, "Te1": {"Vzz_1e21_V_per_m2": -1.05, "asymmetry": 0.0}, "Te2": {"Vzz_1e21_V_per_m2": 7.67, "asymmetry": 0.33}}}, "structure": {"cell": {"a": 8.921, "c": 24.303}, "sites": [["K", "3a", 0, 0, 0], ["K", "9e", 0.5, 0, 0], ["Np", "9d", 0.5, 0, 0.5], ["V", "3b", 0, 0, 0.5], ["Te", "6c", 0, 0, 0.2392], ["Te", "18h", 0.1586, 0.8414, 0.5688]], "relaxed_in": "r²SCAN+rVV10", "starting_structure": "a calculated one from the Alexandria database"}, "ground_state": {"method": "r²SCAN+rVV10", "program": "dft", "energy_above_hull_meV_per_atom": 29, "magnetic_order": "antiferromagnetic", "kind_of_order_is_decided_in_this_method": false}, "notes_on_the_results": {"notes": ["In 10²¹ V/m², Vzz comes out as −8.89 (asymmetry 0.69) at Np. That isn't given as a value, since the f shell may be partly filled, and this calculation can't be relied on for which of its orbitals are filled.", "At V, a coarser mesh of k-points changes the gradient by 13%.", "By Löwdin's projections, V's d orbitals hold 3.72 electrons, and dxy + dx²−y² − (dxz + dyz)/2 − dz² is −0.06, with z along the axis of Vzz. These counts move charge from anions to cations, so they compare only between sites with like neighbours, and to about 0.03 electron. A positive imbalance makes Vzz more positive, but uneven p orbitals, which aren't counted, often outweigh it.", "At K1, K2, Te1 and Te2, a coarser mesh of k-points may change the gradient by up to a quarter, or by 0.04 × 10²¹ V/m² where it is small.", "The remaining notes are on the crystal's structure and ground state.", "The magnetic order is undecided, since the lowest states are too close to rank with confidence.", "The ground state's Fermi level lies about 0.5 eV below a gap of about 0.7 eV, with 2 holes between them for every 32 atoms. DFT can miss strong correlation in the 5f bands of neptunium, so the real states at the Fermi level may be quite different."]}, "run_times": {"this_property": ["r²SCAN+rVV10 single point with electric field gradients (32 atoms, 108 k-points, spin-polarised): 18 min on 32 vCPUs (Intel Xeon).", "r²SCAN+rVV10 single point with electric field gradients (32 atoms, 50 k-points, spin-polarised): 9.5 min on 16 vCPUs (Intel Xeon).", "r²SCAN+rVV10 single point (32 atoms, 256 k-points, spin-polarised): 19 min on 32 vCPUs (Intel Xeon).", "Together these used 22 vCPU-hours."]}}